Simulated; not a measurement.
{"formula": "Ni2MnIrO8", "space_group": "Cmmm", "property": "magnetic ground state among collinear orders", "method": {"name": "r²SCAN+U (U = 2.4 eV on Ni and 1.7 eV on Mn)", "program": "dft", "known_error": "On oxides and halides with a U in our tests, it told rightly whether a magnet has a net moment or is an antiferromagnet in 158 of 184, missed measured ordered moments by 0.3 μB on average, and gave an order to 10 of 11 that really have none. Its competing phases and elements may have used any of our builds. Put on one zero, their energies agreed within 0.13 meV per atom in nine of ten, but about one magnetic run in fifty ended in another state."}, "notes": ["The moments are spins alone, and a site's is that within a sphere whose radius is about 0.4 of its atom's shortest bond.", "A label such as O1 counts that element's sites, in the structure's order.", "The values with spin–orbit coupling rest on a further run, with no atom moved and the spins started along c. All the others leave it out.", "Moments that are too large can reverse the polarisation's sign, as they do in iron."], "caution": "Some of these results are doubtful; see the notes after them.", "values": {"magnetic_order": "ferrimagnetic", "kind_of_order_is_decided_in_this_method": true, "net_moment_μB_per_formula_unit": 1.48, "magnetisation_T": 0.14, "site_moments_μB": {"Ni": 1.6, "Mn": -2.36, "Ir": -0.05, "O1": 0.32, "O2": -0.07, "O3": 0.12}, "spin_polarisation_at_fermi_level_percent": -34, "with_spin_orbit": {"sizes_of_spin_moments_μB": {"Ni": 1.61, "Mn": 2.36, "O": {"from": 0.06, "to": 0.34}}, "net_spin_moment_μB_per_formula_unit": 1.61}, "without_it_on_the_same_k_points": {"sizes_of_spin_moments_μB": {"Ni": 1.61, "Mn": 2.36, "O": {"from": 0.07, "to": 0.33}}, "net_spin_moment_μB_per_formula_unit": 1.59}, "list_of_orders": [{"order": "parallel spins on Ni and Mn with Ir opposed (1.2 μB on Ni)", "energy_meV_per_magnetic_atom": 0}, {"order": "spins opposed in none of the Ni–Ni pairs at 2.91 Å, none at 3.00 Å, none of the Mn–Ni pairs at 3.42 Å and half at 3.53 Å (1.2 μB on Ni)", "energy_meV_per_magnetic_atom": 11.3}, {"order": "spins opposed in none of the Ni–Ni pairs at 2.91 Å, none at 3.00 Å, none of the Mn–Ni pairs at 3.42 Å and all at 3.53 Å (1.2 μB on Ni)", "energy_meV_per_magnetic_atom": 18.4}, {"order": "the ground state's order (spins opposed in none of the Ni–Ni pairs at 2.91 Å, none at 3.00 Å, all of the Mn–Ni pairs at 3.42 Å and all at 3.53 Å)", "energy_meV_per_magnetic_atom": 32}, {"order": "spins opposed in all of the Ni–Ni pairs at 2.91 Å, none at 3.00 Å, half of the Mn–Ni pairs at 3.42 Å and half at 3.53 Å", "energy_meV_per_magnetic_atom": 52}]}, "structure": {"cell": {"a": 6.232, "b": 6.453, "c": 5.949}, "sites": [["Ni", "4k", 0, 0, 0.2443], ["Mn", "2b", 0.5, 0, 0], ["Ir", "2c", 0.5, 0, 0.5], ["O", "4g", 0.2068, 0, 0], ["O", "4h", 0.2052, 0, 0.5], ["O", "8n", 0, 0.3114, 0.2464]], "relaxed_in": "r²SCAN+U (U = 2.4 eV on Ni and 1.7 eV on Mn)", "starting_structure": "a calculated one from the Alexandria database"}, "ground_state": {"method": "r²SCAN+U", "program": "dft", "energy_above_hull_meV_per_atom": 98}, "notes_on_the_results": {"notes": ["By their coarse meshes of k-points, the list's energies can be several meV off.", "The polarisation is averaged over about 0.1 eV, and is negative since it favours the minority spin.", "Spins are parallel out to 3.04 Å, and opposed in all of the Mn–Ni pairs at 3.44 Å and in all at 3.54 Å.", "This is the lowest state found from 19 collinear starts. The list's distances and energies, per Ni or Mn atom, are from rougher runs with fewer k-points, on the structure relaxed from parallel spins. With the two compared states relaxed and with the full k-points, this state lies 5.7 meV per Ni or Mn atom below the state whose large Ni and Mn spins are parallel. The list leaves out further states, from +22 up.", "This order ends lower than in the list, after a relaxation that shifts atoms by up to 0.06 Å.", "The electrons with a U may settle in several states, and this is the lowest that a search found in this cell.", "The crystal comes out as a metal with its U, which suits insulators: a U favours moments, and an order of charges or orbitals that would open a gap can be missed."]}}